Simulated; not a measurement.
{"formula": "Ca2MgSn", "space_group": "P4/mmm", "property": "Bader charges", "method": {"name": "r²SCAN, with Bader's analysis of the density", "program": "our DFT code", "known_error": "In our tests on over 100 crystals, our DFT code's and VASP's mean charges of an element differed by 0.01 e in the median, and by about 0.3 e at most, in perchlorates, where our DFT code's match a calculation with all the electrons."}, "notes": ["A Bader charge is not an oxidation state: in a salt it's usually smaller, and in an alloy it also counts how the atoms share the space.", "Our own script averages the atoms' charges, and gives any maximum of the density on a bond between two like atoms of a non-metal or metalloid to those atoms.", "Electrons between the atoms, as in an electride, count as an atom's unless the density has a maximum there.", "The values leave out spin–orbit coupling."], "structure": {"cell": {"a": 5.131, "c": 4.309}, "sites": [["Ca", "2e", 0, 0.5, 0.5], ["Mg", "1a", 0, 0, 0], ["Sn", "1c", 0.5, 0.5, 0]], "relaxed_in": "r²SCAN", "starting_structure": "a calculated one from the Alexandria database"}, "values": {"mean_charges_e": {"Ca": 1.26, "Mg": -0.27, "Sn": -2.25}, "mean_basin_volumes_Å3": {"Ca": 16.2, "Mg": 28.9, "Sn": 52.2}}, "ground_state": {"method": "r²SCAN", "program": "our DFT code", "energy_above_hull_meV_per_atom": 109, "magnetic_order": "none"}, "run_times": {"this_property": ["Our DFT code, r²SCAN single point with Bader charges (4 atoms, 1,936 k-points): 17 s on 4 vCPUs (AMD EPYC)."]}}